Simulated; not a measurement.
{"formula": "BaCrF5", "space_group": "P2_12_12_1", "property": "lattice thermal conductivity", "of": {"temperature_K": 600}, "method": {"name": "the phonons' Boltzmann equation with three-phonon, four-phonon and isotope scattering but none by spins, and wave-like tunnelling between branches, on forces from r²SCAN+U", "program": "The DFT code, phono3py 4.13 and FourPhonon 1.3, with our own scripts for the force constants", "known_error": "In our test of r²SCAN near 300 K on 7 crystals with such strongly damped phonons, it was typically a factor of 1.4 from the measured value, and mostly too low. None of those was a metal or a magnet, or held hydrogen."}, "notes": ["The crystal is taken as perfectly ordered, and any mixing of its elements on one kind of site, as in a solid solution, would usually lower the conductivity, and greatly if their masses differ widely.", "The conductivity is a mean over directions, for the perfect lattice as it is at 0 K, whether or not that survives to this temperature.", "The force constants were fitted to the forces in 70 randomly displaced supercells, with Born charges found by perturbation theory with PBEsol+U, on the crystal as relaxed in that, with a U of 2.8 eV on Cr.", "The forces are those of the antiferromagnetic state that was calculated, at 0 K. Heat that the spins carry is left out, and so is their scattering of phonons. That scattering would lower the lattice's part, above all where the spins are disordered. In our test at 300 K, MnF₂, MnO and MnTe, and NiO and Fe₂O₃ with a U, came out at 0.7 to 1.4 times their measured conductivities, but Cr₂O₃ at 3.4 times.", "The strongest bonds set the cubic forces' share, which says little of a loosely held atom.", "The carriers' medians are weighted by the heat that each mode carries, and that of the free path needn't be the product of the other two. These medians follow whichever modes still carry the heat, so more scattering can raise them.", "Branches are counted from the lowest at each wavevector.", "The phonons' mesh has 189 wavevectors, and a listed mode's share of the heat is that of all its equivalent wavevectors together. The modes nearest Γ also stand for the longer waves that the mesh misses, so their shares, and those of the lowest frequencies, depend on the mesh. The four-phonon rates are sampled at random, so the lifetime and share of a mode that is scattered mostly that way can be far off.", "Tunnelling between branches is in the conductivity, and is left out of the shares of the heat and of the medians.", "The grains' walls are taken to scatter every phonon. The values by axis within one grain have the bulk crystal's tunnelling.", "The heat capacity and the diffusivity too are the vibrations' alone.", "Wavevectors q are in the reciprocal axes of the conventional cell.", "The remaining notes are on the crystal's structure and ground state.", "In our tests on five chlorides and bromides, the gap in r²SCAN with a U was up to 1.5 eV too narrow. We have tested no fluoride, whose gap may be several eV too narrow.", "r²SCAN+U can choose the wrong magnetic order, or give one to a crystal that really has none."], "caution": "Some of these results are doubtful; see the notes after them.", "values": {"conductivity_W_per_m_K": 0.9, "conductivity_by_axis_W_per_m_K": {"a": 0.87, "b": 0.85, "c": 0.97}, "isotopically_pure_conductivity_W_per_m_K": 0.9, "conductivity_in_100_nm_grains_W_per_m_K": 0.86, "conductivity_by_axis_within_one_100_nm_grain_W_per_m_K": {"a": 0.85, "b": 0.81, "c": 0.93}, "frequency_below_which_heat_is_carried_in_100_nm_grains_cm-1": {"50%": 47, "90%": 276}, "percent_of_heat_by_the_lowest_three_branches_in_100_nm_grains": 54, "lattice_thermal_diffusivity_mm2_per_s": 0.32, "isochoric_heat_capacity_MJ_per_m3_K": 2.83, "heat_carriers": {"median_free_path_nm": 4.3, "median_speed_km_per_s": 2.1, "median_lifetime_ps": 2.0, "percent_of_heat_capacity_that_carries_half_the_heat": 0.79}, "frequency_below_which_heat_is_carried_cm-1": {"50%": 46, "90%": 258}, "percent_of_heat_by_frequency_cm-1": {"0 to 100": 82, "100 to 200": 7, "200 to 300": 3, "300 to 400": 2, "400 to 500": 1, "500 to 600": 5, "over 600": 1}, "percent_of_heat_by_branch": {"1": 25, "2": 21, "3": 10, "4": 5, "5": 14, "6": 1, "7 to 84": 24}, "modes_that_carry_the_most_heat": [{"branch": 1, "at": "q = (0, 1/7, 0)", "equivalent_wavevectors": 2, "frequency_cm-1": 19, "speed_km_per_s": 2.3, "lifetime_ps": 14, "percent_of_heat": 3.6}, {"branch": 5, "at": "q = (0, 0, 1/3)", "equivalent_wavevectors": 2, "frequency_cm-1": 40, "speed_km_per_s": 4.7, "lifetime_ps": 3.0, "percent_of_heat": 3.2}, {"branch": 2, "at": "q = (0, 0, 1/3)", "equivalent_wavevectors": 2, "frequency_cm-1": 18, "speed_km_per_s": 2.2, "lifetime_ps": 12, "percent_of_heat": 3.1}, {"branch": 5, "at": "q = (0, 1/7, 1/3)", "equivalent_wavevectors": 4, "frequency_cm-1": 50, "speed_km_per_s": 4.1, "lifetime_ps": 2.2, "percent_of_heat": 3.0}, {"branch": 5, "at": "q = (1/9, 0, 1/3)", "equivalent_wavevectors": 4, "frequency_cm-1": 46, "speed_km_per_s": 4.0, "lifetime_ps": 2.2, "percent_of_heat": 2.8}, {"branch": 1, "at": "q = (1/9, 1/7, 1/3)", "equivalent_wavevectors": 8, "frequency_cm-1": 27, "speed_km_per_s": 2.1, "lifetime_ps": 4.0, "percent_of_heat": 2.6}, {"branch": 1, "at": "q = (1/9, 0, 0)", "equivalent_wavevectors": 2, "frequency_cm-1": 17, "speed_km_per_s": 2.3, "lifetime_ps": 9.7, "percent_of_heat": 2.2}, {"branch": 2, "at": "q = (1/9, 1/7, 0)", "equivalent_wavevectors": 4, "frequency_cm-1": 25, "speed_km_per_s": 2.1, "lifetime_ps": 6.2, "percent_of_heat": 2.2}], "heat_capacity_weighted_anharmonic_linewidth_percent_of_frequency": 7.8, "cubic_forces_at_classical_thermal_displacements_percent_of_harmonic": 27, "four_phonon_percent_of_heat_carrying_phonons_scattering": 19, "tunnelling_percent_of_conductivity": 50}, "structure": {"cell": {"a": 4.911, "b": 5.71, "c": 13.941}, "sites": [["Ba", "4a", 0.2284, 0.1592, 0.1583], ["Cr", "4a", 0.1727, 0.1459, 0.4156], ["F", "4a", 0.0139, 0.8702, 0.0021], ["F", "4a", 0.0236, 0.8954, 0.4862], ["F", "4a", 0.1282, 0.6506, 0.1684], ["F", "4a", 0.174, 0.0743, 0.8297], ["F", "4a", 0.1937, 0.6019, 0.8393]], "relaxed_in": "r²SCAN+U (U = 1 eV on Cr)", "starting_structure": "a calculated one from the Materials Project"}, "ground_state": {"method": "r²SCAN+U", "program": "dft", "energy_above_hull_meV_per_atom": 0, "magnetic_order": "antiferromagnetic"}, "notes_on_the_results": {"notes": ["The conductivity would be 13% higher without four-phonon scattering, and unchanged in the relaxation-time approximation.", "Our own correction for the longest sound waves, which phono3py's mesh samples poorly, gives 9% of the conductivity.", "Tunnelling isn't calculated again for the mean values without four-phonon scattering, with one isotope of each element and in grains, but is held at 0.45 W/(m K).", "By the fitted force constants, the lowest optical mode at Γ is 39 cm⁻¹, moving the atoms mostly along a, with 40% of its kinetic energy on Ba, 38% on F and 22% on Cr; and the lowest mode of the waves that double the cell, at q = (0, 0, 1/2), is 25 cm⁻¹, moving the atoms mostly along a, with 47% of its kinetic energy on Ba, 34% on F and 19% on Cr. Under 40 cm⁻¹ the fit can be off by tens of cm⁻¹, and can hide a weak instability.", "At 600 K its phonons are strongly damped. Heat then also shifts their frequencies, which is left out, and can change the value by a third or more.", "A separate calculation of its harmonic spectrum, by frozen waves, found no imaginary mode at its own wavevectors."]}, "run_times": {"this_property": ["Drawing of randomly displaced supercells: 2 s on 4 vCPUs (AMD EPYC).", "r²SCAN+U single point, 74 runs (spin-polarised): from 17 s (84 atoms, 3 k-points) to 95 s (140 atoms, 6 k-points) on 16 vCPUs (AMD EPYC), summing to 47 min.", "PBEsol+U single point (28 atoms, 24 k-points, spin-polarised): 30 s on 4 vCPUs (AMD EPYC).", "PBEsol+U single point (28 atoms, 100 k-points, spin-polarised): 37 s on 16 vCPUs (AMD EPYC).", "PBEsol+U relaxation (28 atoms, 24 k-points, spin-polarised, 5 steps): 25 s on 16 vCPUs (AMD EPYC).", "PBEsol+U single point with band energies, 2 runs (28 atoms, 100 k-points, spin-polarised): 89 s (bands at 57 k-points) and 1.8 min (bands at 109 k-points) on 16 vCPUs (AMD EPYC).", "PBEsol+U DFPT permittivity and Born charges with their ground state (28 atoms, 24 k-points, spin-polarised): 8.0 min on 16 vCPUs (AMD EPYC).", "phono3py and FourPhonon, phonon Boltzmann transport with three-phonon scattering and randomly sampled four-phonon processes, after a fit of force constants to given forces (28 atoms, 189 three-phonon q-points): 8.8 min on 16 vCPUs (AMD EPYC).", "Together these used 18 vCPU-hours."]}}